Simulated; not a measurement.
{"material": "amorphous In₆₄W₂₀Zn₁₆ oxide", "family": "amorphous oxide semiconductors", "design": {"base": "In", "second": "Zn", "second_percent": 16, "third": "W", "third_percent": 20, "fourth": null, "fourth_percent": 0}, "nominal_atomic_percent": {"In": 23.53, "O": 63.24, "W": 7.35, "Zn": 5.88}, "method": "One cell of this glass, which learned potentials quenched from the melt and DFT then relaxed. One cell's values scatter about the glass's. Springs kept the hot anions from pairing. So fast a quench leaves more disorder than a real glass has, and the composition may really crystallise or unmix. VASP then calculated the cells in r²SCAN+rVV10 at one k-point, without spin. A cell counts as relaxed if no force is over 0.15 eV/Å. A learned potential proposes how the ions follow a strain or a field, and directions in which it slides are pinned. That can leave one cell's modulus a fifth too high. The moduli are Voigt's averages, an upper bound. Neighbours are counted within 1.32 times the cation's usual distance to its three nearest anions, and their means are over the cations. The mean bond length averages each kind of bond's median. The formation energy is from the elements' crystals and molecules, whose runs had their own cutoff and k-meshes, with no correction. The electrons' responses are plain r²SCAN's. ε∞ is from our DFT code, by perturbation theory on a 3×3×3 mesh, with the cells as VASP had relaxed them. The ions' part of κ is VASP's, with Born charges from a finite field at one k-point. The spectrum is VASP's, of independent electrons on a 3×3×3 mesh, with the empty bands raised by HSE06's shift. Tauc's line is fitted where α is 30,000 to 200,000 per cm, and no gap is given where it ends well below the cells' lowest transitions. The index is at 633 nm, from our DFT code's ε∞, with that spectrum's dispersion.", "check_against_measurements": {"summary": "Against measurements on dense films and bulk glasses of oxides and oxynitrides, this method's mean error, and its root-mean-square error in a change, were: density 1% low and 5% (45 cases); Young's modulus 18% low and 21% (29 cases); index 1% high and 3% (34 cases); dielectric constant κ 3% low and 37% (76 cases); Tauc gap 13% low and 23% (31 cases, and 1 with no value). Over amorphous materials of all sorts, they were 1% high and 2% for 50 bond lengths, and 1% high and 13% for 53 coordination numbers. No formation energy or thermal conductivity was compared. Those cases had ε∞ from VASP's finite field at one k-point, so the index and κ with our DFT code's ε∞ haven't been compared with measurements.", "properties": {"density": {"bar": "met", "least_change_taken_as_resolved": "12%"}, "Young's modulus": {"bar": "missed, with an error in a change of 21% (23% among films), against a bar of 11% and 64% for predicting no change", "least_change_taken_as_resolved": "26%"}, "refractive index": {"bar": "missed, with an error in a change of 4.1% among films, against a bar of 3.5% and 19% for predicting no change", "least_change_taken_as_resolved": "7%"}, "dielectric constant κ": {"bar": "missed, with an error in a change of 37% (45% among films), against a bar of 15% and 90% for predicting no change", "least_change_taken_as_resolved": "57%"}, "mean bond length": {"bar": "missed, with an error in a change of 2.7% among films, against a bar of 2% and 22% for predicting no change", "least_change_taken_as_resolved": "4%"}, "mean coordination number": {"bar": "missed, with an error in a change of 13% (15% among films), against a bar of 10% and 69% for predicting no change", "least_change_taken_as_resolved": "17%"}}}, "atoms_in_the_cell": {"In": 24, "O": 66, "W": 8, "Zn": 6}, "density_g_per_cm3": 6.858, "youngs_modulus_gpa": 91.919, "mean_coordination": 5.553, "mean_bond_length_angstrom": 2.08, "formation_energy_ev_per_atom": -1.904, "static_dielectric_constant": 16.182, "refractive_index": 2.137, "tauc_gap_ev": 3.073, "bulk_modulus_gpa": 94.86, "shear_modulus_gpa": 34.336, "electronic_dielectric_constant": 4.335, "hse06_gap_between_levels_at_gamma_ev": 3.003, "failures": [], "structure_from_the_learned_potential": {"cubic_cell_side_angstrom": 11.156, "positions_angstrom": {"In": [[9.735, 5.566, 7.876], [7.175, 7.125, 6.299], [0.847, 6.289, 10.005], [1.684, 8.991, 3.303], [6.873, 5.968, 9.459], [9.759, 4.355, 0.048], [7.18, 3.882, 7.178], [5.145, 7.006, 3.622], [10.461, 10.123, 1.19], [9.881, 10.034, 4.947], [5.633, 9.228, 9.816], [7.57, 7.202, 1.442], [10.501, 0.032, 8.512], [8.259, 4.881, 4.038], [4.215, 6.57, 0.03], [0.527, 2.317, 2.819], [1.725, 0.644, 5.702], [8.58, 1.912, 2.556], [4.51, 4.233, 5.322], [6.309, 4.107, 1.041], [10.679, 7.196, 2.044], [3.773, 4.013, 9.177], [6.502, 1.219, 5.134], [4.119, 6.698, 7.372]], "O": [[3.441, 1.223, 6.755], [7.928, 5.311, 0.309], [5.152, 2.068, 3.813], [3.529, 3.941, 3.46], [5.614, 2.782, 6.357], [6.394, 0.409, 7.183], [8.224, 4.385, 8.848], [8.057, 9.016, 5.567], [1.374, 8.297, 9.499], [2.611, 8.081, 6.953], [4.724, 2.792, 1.244], [1.108, 6.939, 3.452], [8.211, 7.178, 8.193], [2.306, 1.658, 3.766], [7.323, 3.499, 2.812], [9.705, 3.042, 4.236], [4.999, 7.362, 9.17], [8.152, 0.39, 4.016], [8.491, 5.428, 6.049], [6.444, 8.603, 2.612], [6.203, 5.489, 4.608], [4.396, 10.614, 8.73], [9.846, 6.903, 9.901], [0.076, 5.719, 0.729], [5.216, 7.834, 5.817], [5.333, 4.824, 10.397], [5.64, 6.158, 1.662], [5.529, 10.609, 4.718], [2.246, 2.638, 9.673], [9.5, 0.185, 6.6], [0.049, 8.689, 5.949], [10.348, 3.668, 6.725], [1.144, 10.323, 7.778], [5.015, 2.255, 9.049], [2.214, 2.476, 1.251], [2.544, 11.149, 10.687], [6.036, 5.621, 7.448], [10.62, 9.327, 3.177], [7.209, 7.86, 10.61], [2.815, 5.746, 9.845], [9.513, 10.324, 10.372], [4.211, 8.745, 0.248], [3.754, 8.524, 3.249], [3.481, 4.685, 7.17], [0.912, 4.303, 3.395], [10.95, 4.435, 9.413], [10.124, 2.901, 1.514], [0.059, 1.413, 9.964], [0.564, 0.632, 1.302], [7.595, 2.353, 0.169], [11.0, 0.979, 4.616], [1.094, 8.845, 1.246], [2.338, 10.057, 4.92], [9.329, 8.36, 0.721], [0.337, 6.683, 7.788], [2.852, 5.863, 1.608], [8.575, 1.115, 9.081], [8.755, 0.271, 1.273], [6.443, 11.016, 10.76], [0.41, 1.653, 7.074], [8.893, 6.505, 2.943], [8.159, 2.277, 6.19], [4.063, 0.253, 2.083], [7.534, 9.515, 8.823], [10.097, 9.027, 8.369], [3.334, 6.082, 4.627]], "W": [[2.281, 5.439, 3.227], [1.596, 1.413, 11.018], [9.958, 2.157, 5.876], [3.868, 1.951, 2.6], [7.993, 0.712, 10.731], [0.953, 8.474, 7.505], [8.948, 8.456, 9.736], [4.807, 0.946, 7.866]], "Zn": [[4.138, 9.394, 5.151], [2.329, 9.176, 10.903], [7.075, 9.768, 3.976], [0.587, 2.945, 8.536], [4.763, 9.6, 1.969], [7.861, 10.245, 7.119]]}}, "structure_relaxed_by_dft": {"cubic_cell_side_angstrom": 11.117, "positions_angstrom": {"In": [[9.71, 5.544, 7.842], [7.152, 7.076, 6.265], [0.844, 6.25, 10.005], [1.679, 8.972, 3.291], [6.843, 5.963, 9.437], [9.684, 4.289, 11.115], [7.138, 3.818, 7.22], [5.121, 6.972, 3.617], [10.439, 10.095, 1.18], [9.845, 9.994, 4.924], [5.602, 9.21, 9.781], [7.542, 7.18, 1.443], [10.48, 0.043, 8.474], [8.252, 4.84, 4.042], [4.188, 6.548, 0.039], [0.523, 2.32, 2.815], [1.735, 0.655, 5.686], [8.558, 1.887, 2.535], [4.496, 4.188, 5.295], [6.292, 4.099, 1.042], [10.639, 7.153, 2.054], [3.778, 3.992, 9.141], [6.472, 1.211, 5.101], [4.101, 6.659, 7.335]], "O": [[3.409, 1.269, 6.759], [7.899, 5.307, 0.324], [5.117, 2.122, 3.839], [3.524, 3.964, 3.404], [5.565, 2.737, 6.389], [6.387, 0.401, 7.14], [8.214, 4.364, 8.859], [8.037, 8.961, 5.543], [1.366, 8.243, 9.465], [2.632, 8.069, 6.918], [4.734, 2.766, 1.22], [1.085, 6.937, 3.493], [8.161, 7.164, 8.16], [2.306, 1.686, 3.777], [7.308, 3.477, 2.803], [9.689, 3.023, 4.195], [4.979, 7.342, 9.125], [8.13, 0.375, 4.0], [8.468, 5.394, 6.047], [6.419, 8.573, 2.595], [6.186, 5.441, 4.592], [4.385, 10.571, 8.667], [9.813, 6.859, 9.831], [0.018, 5.666, 0.734], [5.213, 7.799, 5.796], [5.318, 4.809, 10.366], [5.606, 6.133, 1.665], [5.495, 10.574, 4.685], [2.256, 2.627, 9.647], [9.454, 0.199, 6.568], [0.06, 8.675, 5.913], [10.314, 3.65, 6.698], [1.154, 10.28, 7.789], [5.044, 2.243, 9.053], [2.217, 2.503, 1.266], [2.525, 11.11, 10.627], [6.013, 5.569, 7.432], [10.57, 9.289, 3.152], [7.174, 7.847, 10.579], [2.805, 5.711, 9.815], [9.51, 10.3, 10.319], [4.197, 8.719, 0.242], [3.736, 8.492, 3.236], [3.451, 4.647, 7.136], [0.895, 4.297, 3.406], [10.927, 4.413, 9.369], [10.098, 2.867, 1.482], [0.04, 1.419, 9.978], [0.603, 0.616, 1.347], [7.618, 2.38, 0.146], [10.968, 0.965, 4.605], [1.095, 8.787, 1.234], [2.325, 10.032, 4.91], [9.303, 8.326, 0.689], [0.351, 6.655, 7.733], [2.791, 5.894, 1.595], [8.544, 1.123, 9.012], [8.71, 0.252, 1.248], [6.388, 11.026, 10.72], [0.41, 1.633, 7.061], [8.851, 6.495, 2.964], [8.109, 2.312, 6.118], [4.062, 0.265, 2.103], [7.512, 9.508, 8.812], [10.063, 8.989, 8.319], [3.328, 6.065, 4.628]], "W": [[2.252, 5.445, 3.229], [1.592, 1.421, 10.995], [9.914, 2.139, 5.844], [3.849, 1.972, 2.59], [7.967, 0.719, 10.666], [0.962, 8.439, 7.474], [8.927, 8.431, 9.702], [4.804, 0.965, 7.832]], "Zn": [[4.117, 9.355, 5.145], [2.317, 9.149, 10.851], [7.046, 9.723, 3.959], [0.614, 2.945, 8.483], [4.739, 9.574, 1.96], [7.817, 10.182, 7.083]]}}, "run_times": ["r²SCAN response to a field in our DFT code, 4 runs (100 to 104 atoms): 31 to 45 s each on one H100."]}